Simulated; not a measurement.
{"formula": "Cu2C2N3H2Cl2", "space_group": "Imma", "property": "optical response and colour of a metal", "method": {"name": "r²SCAN", "program": "dft", "known_error": "In our tests on 21 metals, its reflectance near 633 nm missed the measured one by 4 percentage points in the median, but by 19 to 28 in copper, TiN and AuAl₂, and in an earlier test by 38 in VN."}, "notes": ["The spectrum is that of independent particles, without local fields or spin–orbit coupling. The free electrons' damping isn't calculated, but taken as 0.1 eV. The transitions between bands are smeared by 0.1 eV, and their lifetimes, which would smooth peaks and dips, are left out.", "A reflectance is a flat surface's at normal incidence, and the colour is that of its mirror reflection in daylight. They and ε are means over polarisations. The film is free-standing and has that mean ε, and the sunlight is AM1.5G. The sphere is far smaller than the wavelength, and a value for a range is a mean over photon energy.", "These are the figures of the magnetic order that is given, and can change much with that order. The plasma energy and colour can be far off if the moments are false.", "The remaining notes are on the crystal's structure and ground state.", "r²SCAN binds monovalent Cu in halides too weakly against divalent Cu and the metal, by 0.3 to 0.5 eV for each Cu atom in our tests against measurement. So it makes the real CuCl, CuBr and CuI unstable, and halides with less Cu too stable.", "Without a U, r²SCAN can turn an insulating salt or complex with moments into a metal.", "r²SCAN can give a metal moments that are too large, or that the real one lacks, and can choose the wrong order."], "caution": "Some of these results are doubtful; see the notes after them.", "structure": {"cell": {"a": 6.732, "b": 7.097, "c": 12.119}, "sites": [["Cu", "4c", 0.25, 0.25, 0.25], ["Cu", "4e", 0, 0.25, 0.7174], ["C", "8i", 0.1574, 0.25, 0.4898], ["N", "4e", 0, 0.25, 0.5586], ["N", "8i", 0.1011, 0.25, 0.3854], ["H", "8i", 0.19, 0.25, 0.9839], ["Cl", "8h", 0, 0.0035, 0.1738]], "relaxed_in": "r²SCAN", "starting_structure": "a measured one from the Crystallography Open Database"}, "values": {"unscreened_plasma_energy_of_free_electrons_eV": null, "polarisation_of_plasmon_and_onset": "none, as they are those of the mean ε", "lowest_plasmon_eV": null, "interband_onset_eV": null, "reflectance_percent": {"450 nm": 12, "550 nm": 10, "633 nm": 8, "650 nm": 8}, "permittivity_at_633_nm": {"ε1": 3.3, "ε2": 0.07}, "interband_ε2": {"0.5 eV": 13, "0.75 eV": 1.9, "1 eV": 1.8, "1.25 eV": 2.0, "1.5 eV": 0.62, "2 eV": 0.05, "3 eV": 0.56, "5 eV": 2.5}, "colour_CIELAB": {"L*": 37, "a*": -1, "b*": -5, "C*": 5}, "sunlight_absorbed_by_an_opaque_piece_percent": 87, "daylight_through_a_10_nm_film_percent": 96, "width_of_hyperbolic_range_eV": 0.0, "absorption_of_a_small_sphere_in_water_um2_per_um3": {"400 to 700 nm": 0.88, "700 to 1350 nm": 4.6}, "mean_interband_ε2_from_800_to_2500_nm": 2.8}, "ground_state": {"method": "r²SCAN", "program": "dft", "energy_above_hull_meV_per_atom": 150, "magnetic_order": "ferromagnetic", "kind_of_order_is_decided_in_this_method": false}, "notes_on_the_results": {"notes": ["In this method it is a semimetal, whose few free carriers depend on how the Fermi level is smeared. Their plasma energy comes out under 0.1 eV, which is too rough to count as a value, and the plasmon gets none either.", "Up to 8 eV, the mean ε₂ of the transitions between bands has 5 peaks, of which the lowest in energy and the most prominent are 13 at 0.5 eV, 2.3 at 1.2 eV, 3.6 at 5.3 eV and 3.0 at 6.5 eV. It is already over 1 at 0.3 eV, the lowest energy that is looked at, so no onset is given. But it falls under 1 higher up. Counting only energies below 5 eV, it stays there longest from 1.45 eV, and that stretch ends at 4.10 eV.", "At 633 nm, depending on the polarisation, it reflects 10% along a, 4% along b and 11% along c, a contrast of 7 points.", "Between 0.5 and 5 eV, a small sphere of it in water absorbs with its most prominent peak at 0.71 eV, where its cross-section for each volume is 23 μm² per μm³ and ε is −3.0 + 1.1i for the polarisation that absorbs most. The sphere's plasmon needs ε₁ near −3.5 and a small ε₂.", "From 1.21 eV to 1.48 eV, ε₁ is negative for one polarisation and positive for another, and that is the widest of several such stretches. But to count as hyperbolic it has to be larger in size than ε₂ in both, and no such range is 0.05 eV wide. Within that stretch it comes nearest at 1.44 eV, where ε is 2.6 + 1.0i along a, −0.19 + 1.6i along b and 3.3 + 0.45i along c.", "The remaining notes are on the crystal's structure and ground state.", "The magnetic order is undecided, since the lowest states are too close to rank with confidence."]}, "run_times": {"this_property": ["r²SCAN single point with independent-particle optics (22 atoms, 300 k-points, 91 empty bands, spin-polarised): 9.5 min on 16 vCPUs (AMD EPYC)."]}}